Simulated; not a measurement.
{"formula": "YW4O12", "space_group": "Fmmm", "property": "band gap", "method": {"name": "HSE06, without phonons or spin–orbit coupling", "program": "dft", "known_error": "In our tests HSE06 left no gap in two magnets that are measured to have one of about 1 eV or more."}, "notes": ["The calculation keeps the crystal's symmetry, so it could miss a gap that needs orbitals or charges to order, or atoms to pair.", "Spin–orbit coupling, which is left out, can open a gap in a partly filled 4d or 5d shell.", "An atomic sphere holds only a third to three quarters of a 4d or 5d ion's spin.", "The remaining notes are on the crystal's structure and ground state.", "The magnetic orders were compared without spin–orbit coupling, which is strong on W, and can change which is lowest.", "r²SCAN+U can choose the wrong magnetic order, or give one to a crystal that really has none.", "A U can give moments to a compound with one d electron that really has none, as it does the metal SrVO₃, and VO₂, whose ions really pair.", "With a U, an order of the d orbitals can distort a crystal far more than it really does."], "caution": "Some of these results are doubtful; see the notes after them.", "values": {"band_gap_eV": 0.0, "sizes_of_the_largest_moments_within_atomic_spheres_μB": {"W": 0.15}}, "structure": {"cell": {"a": 7.446, "b": 10.74, "c": 11.007}, "sites": [["Y", "4a", 0, 0, 0], ["W", "8d", 0.25, 0, 0.25], ["W", "8e", 0.25, 0.25, 0], ["O", "8h", 0, 0.2889, 0], ["O", "8i", 0, 0, 0.2859], ["O", "32p", 0.1993, 0.1241, 0.1194]], "relaxed_in": "r²SCAN+U (U = 3 eV on W)", "starting_structure": "a calculated one from the Alexandria database"}, "ground_state": {"method": "r²SCAN+U", "program": "dft", "energy_above_hull_meV_per_atom": 45, "band_gap_eV": 0.0, "band_gap_with_spin_orbit_eV": 0.0, "magnetic_order": "antiferromagnetic"}, "notes_on_the_results": {"notes": ["Those differ slightly, which adds to the error of any difference between the runs, and can by itself fail a check.", "The moments change markedly in HSE06: one on W is 0.15 μB, against 0.51 μB in r²SCAN+U.", "The remaining notes are on the crystal's structure and ground state.", "The crystal's relaxation began in space group I4/mmm with 17 atoms in the primitive cell, and didn't keep that symmetry.", "The crystal comes out as a metal with its U, which suits insulators: a U favours moments, and an order of charges or orbitals that would open a gap can be missed."]}, "run_times": {"this_property": ["HSE06 single point with band energies (34 atoms, 32 k-points, bands at 2 k-points, spin-polarised): 93 s on 32 vCPUs (AMD EPYC).", "PBEsol+U single point, 2 runs (34 atoms, 8 k-points, spin-polarised): 11 to 12 s each on 4 vCPUs (AMD EPYC).", "PBEsol+U search for the lowest filling of the orbitals (34 atoms, 8 k-points, spin-polarised, light settings): 93 s on 4 vCPUs (AMD EPYC).", "HSE06 single point with band energies (34 atoms, 32 k-points, bands at 2 k-points, spin-polarised): 4.3 min on 32 vCPUs (AMD EPYC).", "Together these used 3.2 vCPU-hours."]}}